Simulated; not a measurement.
{"formula": "Bi2CuIrO8", "space_group": "Cmmm", "property": "lattice thermal conductivity", "of": {"temperature_K": 300}, "method": {"name": "the phonons' Boltzmann equation with three-phonon, four-phonon and isotope scattering but none by electrons or spins, and wave-like tunnelling between branches, on forces from r²SCAN", "program": "The DFT code, phono3py 4.13 and FourPhonon 1.3, with our own scripts for the force constants", "known_error": "In our test on six metals, against the lattice's part in published calculations that have the electrons' scattering, three came within 15% and three were about 2 to 4 times too high, and four carbides and nitrides that we checked for their high values were 4 to 9 times too high."}, "notes": ["The crystal is taken as perfectly ordered, and any mixing of its elements on one kind of site, as in a solid solution, would usually lower the conductivity, and greatly if their masses differ widely.", "The conductivity is a mean over directions, for the perfect lattice as it is at 0 K, whether or not that survives to this temperature.", "The force constants were fitted to the forces in 118 randomly displaced supercells, without the long-range forces of Born charges, which need a gap.", "The forces are those of the ferromagnetic state that was calculated, at 0 K. Heat that the spins carry is left out, and so is their scattering of phonons. That scattering would lower the lattice's part, above all where the spins are disordered.", "In r²SCAN the crystal has no gap, or one of under 0.1 eV. Heat that electrons carry, which is most of a good metal's, is left out, and so is their scattering of phonons. In our test, InAs, InSb and black phosphorus, whose calculated gaps are under 0.1 eV, came within 13% of their measured conductivities. Cu, TiC and θ-TaN came within 15% of the lattice's part in published calculations that have that scattering, but W was 4 times as high. Al was about 2 to 3.5 times as high as published even without it. TiN, HfN, TaC and NbC, which were checked for their high values, were 4 to 9 times as high as published lattice parts.", "The strongest bonds set the cubic forces' share, which says little of a loosely held atom.", "The carriers' medians are weighted by the heat that each mode carries, and that of the free path needn't be the product of the other two. These medians follow whichever modes still carry the heat, so more scattering can raise them.", "Branches are counted from the lowest at each wavevector.", "The phonons' mesh has 686 wavevectors, and a listed mode's share of the heat is that of all its equivalent wavevectors together. The modes nearest Γ also stand for the longer waves that the mesh misses, so their shares, and those of the lowest frequencies, depend on the mesh.", "Tunnelling between branches is in the conductivity, and is left out of the shares of the heat and of the medians.", "The heat capacity and the diffusivity too are the vibrations' alone.", "The supercells' electrons are smeared by 0.2 eV, which weakens any anomaly that comes from the Fermi surface.", "Wavevectors q are in the reciprocal axes of the conventional cell.", "The vibrations are calculated without spin–orbit coupling, which can shift them with such heavy atoms.", "The remaining notes are on the crystal's structure and ground state.", "r²SCAN binds monovalent Cu in oxides too weakly against divalent Cu and the metal, by about 0.1 eV for each Cu atom in our test against measurement. So it makes Cu₂O unstable against CuO and Cu, though the real one is stable.", "Without a U, r²SCAN can turn an insulating oxide or halide with moments into a metal.", "The magnetic orders were compared without spin–orbit coupling, which is strong on Ir, and can change which is lowest.", "r²SCAN can give a metal moments that are too large, or that the real one lacks, and can choose the wrong order."], "values": {"conductivity_W_per_m_K": 6.7, "conductivity_by_axis_W_per_m_K": {"a": 7.6, "b": 6.9, "c": 5.7}, "isotopically_pure_conductivity_W_per_m_K": 6.7, "conductivity_in_100_nm_grains_W_per_m_K": 4.8, "conductivity_by_axis_within_one_100_nm_grain_W_per_m_K": {"a": 4.9, "b": 5.2, "c": 4.1}, "frequency_below_which_heat_is_carried_in_100_nm_grains_cm-1": {"50%": 72, "90%": 182}, "percent_of_heat_by_the_lowest_three_branches_in_100_nm_grains": 60, "lattice_thermal_diffusivity_mm2_per_s": 2.5, "isochoric_heat_capacity_MJ_per_m3_K": 2.7, "heat_carriers": {"median_free_path_nm": 29, "median_speed_km_per_s": 2.8, "median_lifetime_ps": 9.0, "percent_of_heat_capacity_that_carries_half_the_heat": 1.3}, "frequency_below_which_heat_is_carried_cm-1": {"50%": 59, "90%": 147}, "percent_of_heat_by_frequency_cm-1": {"0 to 25": 11, "25 to 50": 31, "50 to 75": 22, "75 to 100": 16, "100 to 125": 7, "125 to 150": 4, "150 to 175": 2, "175 to 200": 2, "200 to 225": 1, "225 to 250": 1, "over 250": 4}, "percent_of_heat_by_branch": {"1": 24, "2": 23, "3": 22, "4": 10, "5": 4, "6": 3, "7 to 36": 14}, "modes_that_carry_the_most_heat": [{"branch": 3, "at": "q = (1/7, 1/7, 0)", "equivalent_wavevectors": 4, "frequency_cm-1": 46, "speed_km_per_s": 4.7, "lifetime_ps": 29, "percent_of_heat": 2.6}, {"branch": 2, "at": "q = (1/7, 0, 0)", "equivalent_wavevectors": 2, "frequency_cm-1": 23, "speed_km_per_s": 3.1, "lifetime_ps": 100, "percent_of_heat": 2.4}, {"branch": 3, "at": "q = (1/7, 0, 0)", "equivalent_wavevectors": 2, "frequency_cm-1": 42, "speed_km_per_s": 5.7, "lifetime_ps": 30, "percent_of_heat": 2.3}, {"branch": 2, "at": "q = (0, 0, 1/7)", "equivalent_wavevectors": 2, "frequency_cm-1": 22, "speed_km_per_s": 3.0, "lifetime_ps": 110, "percent_of_heat": 2.2}, {"branch": 1, "at": "q = (1/7, 0, 0)", "equivalent_wavevectors": 2, "frequency_cm-1": 13, "speed_km_per_s": 1.8, "lifetime_ps": 270, "percent_of_heat": 2.2}, {"branch": 4, "at": "q = (1/7, 1/7, 1/7)", "equivalent_wavevectors": 8, "frequency_cm-1": 60, "speed_km_per_s": 5.0, "lifetime_ps": 12, "percent_of_heat": 2.2}, {"branch": 2, "at": "q = (1/7, 1/7, 1/7)", "equivalent_wavevectors": 8, "frequency_cm-1": 41, "speed_km_per_s": 4.3, "lifetime_ps": 14, "percent_of_heat": 1.8}, {"branch": 3, "at": "q = (0, 0, 1/7)", "equivalent_wavevectors": 2, "frequency_cm-1": 40, "speed_km_per_s": 5.5, "lifetime_ps": 25, "percent_of_heat": 1.8}], "heat_capacity_weighted_anharmonic_linewidth_percent_of_frequency": 2.7, "cubic_forces_at_classical_thermal_displacements_percent_of_harmonic": 16, "four_phonon_percent_of_heat_carrying_phonons_scattering": 12, "tunnelling_percent_of_conductivity": 5}, "structure": {"cell": {"a": 6.575, "b": 6.682, "c": 6.776}, "sites": [["Bi", "4k", 0, 0, 0.2446], ["Cu", "2b", 0.5, 0, 0], ["Ir", "2c", 0.5, 0, 0.5], ["O", "4g", 0.2094, 0, 0], ["O", "4h", 0.2094, 0, 0.5], ["O", "8n", 0, 0.3199, 0.2672]], "relaxed_in": "r²SCAN", "starting_structure": "a calculated one from the Alexandria database"}, "ground_state": {"method": "r²SCAN", "program": "dft", "energy_above_hull_meV_per_atom": 90, "magnetic_order": "ferromagnetic"}, "notes_on_the_results": {"notes": ["The conductivity would be 15% higher without four-phonon scattering, and 1% lower in the relaxation-time approximation.", "Our own correction for the longest sound waves, which phono3py's mesh samples poorly, gives 11% of the conductivity.", "The grains' walls are taken to scatter every phonon. The conductivity in grains includes 0.32 W/(m K) of tunnelling, which was calculated again with the walls' scattering added to the modes' widths. The values by axis within one grain include tunnelling.", "Tunnelling isn't calculated again for the mean values without four-phonon scattering and with one isotope of each element, but is held at 0.32 W/(m K).", "By the fitted force constants, the lowest optical mode at Γ is 48 cm⁻¹, moving the atoms mostly along a, with 90% of its kinetic energy on Bi; and the lowest mode of the waves that double the cell, at q = (0, 0, 1/2), is 22 cm⁻¹, moving the atoms mostly along b, with 54% of its kinetic energy on Bi, 33% on Ir and 13% on O. Under 40 cm⁻¹ the fit can be off by tens of cm⁻¹, and can hide a weak instability. A mode can be low because its atoms are heavy, so these shares needn't show which atom is held most loosely.", "A separate calculation of its harmonic spectrum, by frozen waves, found no imaginary mode at its own wavevectors.", "The remaining notes are on the crystal's structure and ground state.", "The crystal's relaxation began in space group P-1 with 12 atoms in the primitive cell, and ended within 0.03 Å of the higher symmetry of space group Cmmm."]}, "run_times": {"this_property": ["Drawing of randomly displaced supercells: 2 s on 4 vCPUs (AMD EPYC).", "r²SCAN single point, 122 runs (spin-polarised): from 20 s (36 atoms, 36 k-points) to 3.2 min (60 atoms, 36 k-points) on 16 vCPUs, summing to 2.1 h.", "phono3py and FourPhonon, phonon Boltzmann transport with three-phonon scattering and randomly sampled four-phonon processes, after a fit of force constants to given forces (12 atoms, 686 three-phonon q-points): 5.0 min on 16 vCPUs (AMD EPYC).", "Together these used 36 vCPU-hours."]}}